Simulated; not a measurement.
{"formula": "BaHoFe2O5", "space_group": "Pmma", "property": "orbital make-up of the electronic states", "method": {"name": "r²SCAN+U (U = 2.5 eV on Fe), with Löwdin's projections of the states", "program": "our DFT code", "known_error": "In our tests on eleven compounds of Cr to Ni, VASP's U, which acts on other orbitals than our DFT code's, gave the d states 1 to 9 points more of the valence edge, in one made the lowest empty state another band's, and moved the d states' centre up by up to 0.4 eV and the anion's p down by up to 0.6 in the five where those were compared, while another choice of orbitals often changes a share by 10 to 60% of itself."}, "notes": ["Our DFT code projects the states on free atoms' orbitals, made orthogonal by Löwdin's method, and our own script averages over energy, so counts and shares are approximate.", "A shell's centre is the mean energy of the middle 80% of its filled states, over all its element's atoms, and its marks are the means around their 10% and 90% points. Its count includes its share of the bonds, so a formally empty shell has one too.", "What a shell has below the lowest energy that is counted, as in the 2s bands of N, O and F, is left out, so its count can be short.", "Energies are from the valence-band top, and states are counted down to −12 eV, or −17 for Ba 5p. A shell may have gaps between its marks, so its centre is a mean and needn't be a level. Weight in a distant band can pull a mark far out, and the centre too.", "The U lowers the filled states of the shell that it acts on and raises the empty ones, so these figures depend on its size.", "The shares of the highest filled and the lowest empty state are means over any states that are degenerate with them. Those within 0.3 eV can differ, since a flatter band nearby can outweigh that state.", "The rest of the states lies in shells that aren't named, such as most elements' outer s, or in no orbital, as between the atoms. Most metals' empty p shells aren't projected on, so their neighbours' counts and shares take in part of that weight.", "The empty d shell of Ba is projected on for the shares, and not for the counts.", "The d shells of Ba and Ho are wide enough to take in part of the neighbours' states, so their weight in the filled states can be too high.", "These states are calculated without spin–orbit coupling, which would split Ba 5p.", "The remaining notes are on the crystal's structure and ground state.", "Ho is calculated as trivalent, with its 4f electrons held in the core, so their moment and levels are left out. Its PAW file is pslibrary's, regenerated with an added f projector that was set by agreement with VASP.", "In our tests on oxides, the gap in r²SCAN with a U missed measured ones by 0.5 eV on average, and was about as often too wide as too narrow.", "r²SCAN+U can choose the wrong magnetic order, or give one to a crystal that really has none."], "caution": "The crystal's structure or ground state is in some doubt; see the notes after the results.", "structure": {"cell": {"a": 8.042, "b": 3.836, "c": 7.548}, "sites": [["Ba", "2a", 0, 0, 0], ["Ho", "2c", 0, 0, 0.5], ["Fe", "2f", 0.25, 0.5, 0.2561], ["Fe", "2f", 0.25, 0.5, 0.7299], ["O", "2e", 0.25, 0, 0.3159], ["O", "2e", 0.25, 0, 0.6758], ["O", "2f", 0.25, 0.5, 0.0052], ["O", "4j", 0.0125, 0.5, 0.3144]], "relaxed_in": "r²SCAN+U (U = 2.5 eV on Fe)", "starting_structure": "a measured one from the Crystallography Open Database"}, "values": {"filled_shells": {"Ba 5p": {"electrons_per_atom": 5.9, "centre_eV": -12.67, "lower_mark_eV": -13.0, "upper_mark_eV": -11.7}, "Ho 5d": {"electrons_per_atom": 1.2, "centre_eV": -4.4, "lower_mark_eV": -6.4, "upper_mark_eV": -2.5}, "Fe 3d": {"electrons_per_atom": 6.0, "centre_eV": -4.85, "lower_mark_eV": -7.5, "upper_mark_eV": -1.1}, "O 2p": {"electrons_per_atom": 5.1, "centre_eV": -3.74, "lower_mark_eV": -6.1, "upper_mark_eV": -2.0}}, "shares_within_0.3_eV_of_the_valence_band_top_percent": {"Fe 3d": 79, "O 2p": 18, "Ba 5d": 1, "Ho 5d": 1, "the rest": 2}, "shares_within_0.3_eV_of_the_conduction_band_bottom_percent": {"Fe 3d": 64, "O 2p": 14, "Ho 5d": 13, "Ba 5d": 1, "the rest": 9}, "shares_of_the_highest_filled_state_percent": {"Fe 3d": 75, "O 2p": 23, "the rest": 2}, "shares_of_the_lowest_empty_state_percent": {"Fe 3d": 61, "Ho 5d": 17, "O 2p": 12, "the rest": 9}}, "ground_state": {"method": "r²SCAN+U", "program": "our DFT code", "energy_above_hull_meV_per_atom": 14, "magnetic_order_without_4f_moments": "antiferromagnetic"}, "notes_on_the_results": {"notes": ["The highest energy at which Ba 5p holds most of the states is −12.25 eV, and the next band begins 4.55 eV above that.", "The remaining notes are on the crystal's structure and ground state.", "The lowest calculated mixture of competing phases rests on the fitted energy of Fe, with which that metal's compounds are usually off by 0.1 eV for each of its atoms, and seldom by over 0.3. Alloys and other metal-rich compounds of Fe are left out in r²SCAN+U, and one of them might lower the mixture.", "The electrons with a U may settle in several states, and this is the lowest that a search found in this cell."]}, "run_times": {"this_property": ["Our DFT code, r²SCAN+U single point with density of states, 2 runs (36 atoms, 48 k-points, 448-point k-mesh for the density of states, spin-polarised): 2.4 min each on 16 vCPUs (AMD EPYC).", "Of these, the runs added for the analysis of the shells (methods run: r²SCAN+U) used 39 vCPU-minutes.", "Of these, the runs added for the analysis of the band edges (methods run: r²SCAN+U) used 38 vCPU-minutes.", "A calculation may also rest on runs that weren't added for it."]}}